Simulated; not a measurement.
{"series": "β-hydride elimination, as the crystal changes (reaction: C(CH₃)₃* → H* + CH₂C(CH₃)₂(g); face: (110); cover of the other sites: none; site: two bonded surface atoms; other atom's group: nothing)", "what_changes": "the crystal", "about": "These values are gathered from the members' own records, and the series may have further members that aren't given here. A pair of members is compared in the methods that have both. The methods disagree on it if two put it in opposite orders, each by more than any stated margin, and it's otherwise too close to tell if one is within that margin. Signs are counted likewise. A percentage is null where the mean size is within the margin. Agreement between methods doesn't show that they're right.", "quantities": [{"quantity": "the reaction energy, in eV", "methods_and_checks": ["Plane-wave PAW DFT on slabs in the DFT code, with no zero-point terms. A learned potential proposed the structures, r²SCAN+rVV10 converged them, and any other method is a single point on those. Too few measurements were found to check this sort of step. Against 2 barriers to ethylene's leaving from ethyl groups on Si(001), with and without Ge, with zero-point terms added and the lowest of our mechanisms for each, r²SCAN+rVV10 was off by 0.06 eV on average (3% of their mean size), and too high in 1. On the same structures the error was 0.17 eV (9%) in HSE06-D3(BJ), 0.16 eV (8%) in rev-vdW-DF2, 0.59 eV (31%) in RPBE. Both references rest on desorption peaks with an assumed prefactor, and are uncertain by about 15%. RPBE has no dispersion term, so can put a state that dispersion binds, as it does a large adsorbed molecule, far too high. The methods' agreement is therefore also counted without it."], "members": [{"member": "AlAs, at two bonded surface atoms (Al–C(CH₃)₃ and bare As)", "note": "Its own record lists a doubt.", "r²SCAN+rVV10": 1.15, "HSE06-D3(BJ)": 1.3, "rev-vdW-DF2": 1.05, "RPBE": 0.32}, {"member": "AlSb, at two bonded surface atoms (Al–C(CH₃)₃ and bare Sb)", "note": "Its own record lists a doubt.", "r²SCAN+rVV10": 1.17, "HSE06-D3(BJ)": 1.34, "rev-vdW-DF2": 1.06, "RPBE": 0.32}, {"member": "GaAs, at two bonded surface atoms (Ga–C(CH₃)₃ and bare As)", "note": "Its own record lists a doubt.", "r²SCAN+rVV10": 1.12, "HSE06-D3(BJ)": 1.26, "rev-vdW-DF2": 1.0, "RPBE": 0.24}, {"member": "GaSb, at two bonded surface atoms (Ga–C(CH₃)₃ and bare Sb)", "note": "Its own record lists a doubt. The program warned of one of its states in HSE06-D3(BJ).", "r²SCAN+rVV10": 1.12, "HSE06-D3(BJ)": 1.28, "rev-vdW-DF2": 1.0, "RPBE": 0.17}, {"member": "InP, at two bonded surface atoms (In–C(CH₃)₃ and bare P)", "r²SCAN+rVV10": 0.73, "HSE06-D3(BJ)": 0.76, "rev-vdW-DF2": 0.47, "RPBE": -0.25}, {"member": "InSb, at two bonded surface atoms (In–C(CH₃)₃ and bare Sb)", "r²SCAN+rVV10": 1.12, "HSE06-D3(BJ)": 1.17, "rev-vdW-DF2": 0.83, "RPBE": 0.08}], "agreement": {"margin": 0.03, "all methods but RPBE": {"on_each_member's_sign": {"agree": 6, "disagree": 0}, "on_each_pair's_order": {"agree": 8, "disagree": 0, "too_close_to_tell": 7}}, "all methods": {"on_each_member's_sign": {"agree": 5, "disagree": 1}, "on_each_pair's_order": {"agree": 8, "disagree": 0, "too_close_to_tell": 7}}, "HSE06-D3(BJ) against r²SCAN+rVV10": {"on_each_member's_sign": {"agree": 6, "disagree": 0}, "on_each_pair's_order": {"agree": 8, "disagree": 0, "too_close_to_tell": 7}, "mean_difference": 0.117, "mean_absolute_difference_as_percent_of_the_mean_size": 10.9, "mean_absolute_difference_in_changes_between_members_as_percent_of_their_mean_size": 45.4}, "rev-vdW-DF2 against r²SCAN+rVV10": {"on_each_member's_sign": {"agree": 6, "disagree": 0}, "on_each_pair's_order": {"agree": 8, "disagree": 0, "too_close_to_tell": 7}, "mean_difference": -0.167, "mean_absolute_difference_as_percent_of_the_mean_size": 15.6, "mean_absolute_difference_in_changes_between_members_as_percent_of_their_mean_size": 61.1}, "RPBE against r²SCAN+rVV10": {"on_each_member's_sign": {"agree": 5, "disagree": 1}, "on_each_pair's_order": {"agree": 8, "disagree": 0, "too_close_to_tell": 7}, "mean_difference": -0.922, "mean_absolute_difference_as_percent_of_the_mean_size": 86.3, "mean_absolute_difference_in_changes_between_members_as_percent_of_their_mean_size": 65.9}}}]}